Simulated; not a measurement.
{"formula": "RhPt2Cu", "space_group": "P4/mmm", "property": "band gap", "method": {"name": "HSE06, without phonons or spin–orbit coupling", "program": "dft", "known_error": "In our tests HSE06 closed several narrow gaps, of up to 0.3 eV, and an optical one of 0.75 eV. A zero can also be false where the real crystal has a lower symmetry."}, "values": {"band_gap_eV": 0.0, "band_gap_with_spin_orbit_eV": null}, "structure": {"cell": {"a": 3.829, "c": 3.831}, "sites": [["Rh", "1a", 0, 0, 0], ["Pt", "2e", 0, 0.5, 0.5], ["Cu", "1c", 0.5, 0.5, 0]], "relaxed_in": "r²SCAN", "starting_structure": "a calculated one from the Alexandria database"}, "ground_state": {"method": "r²SCAN", "program": "dft", "energy_above_hull_meV_per_atom": 40, "band_gap_eV": 0.0, "band_gap_with_spin_orbit_eV": 0.0, "magnetic_order": "none"}, "notes_on_the_results": {"notes": ["HSE06 with spin–orbit coupling wasn't run, since so plain a metal would have no gap with it either.", "The remaining notes are on the crystal's structure and ground state.", "The crystal lies 40 meV per atom above another structure of this formula, one from Alexandria in space group Cmmm."]}, "run_times": {"this_property": ["HSE06 single point with band energies (4 atoms, 250 k-points, bands at 9 k-points): 5 s on 16 vCPUs (AMD EPYC)."]}}